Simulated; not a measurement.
{"formula": "FeNb4S8", "space_group": "C2/m", "property": "relaxed structure and formation energy", "method": {"name": "r²SCAN+rVV10", "program": "dft", "known_error": "On layered crystals in our tests, it missed measured formation enthalpies by 0.08 eV per atom and volumes by 1.9% on average. Its competing phases and elements may have used any of our builds. Put on one zero, their energies agreed within 0.13 meV per atom in nine of ten, but about one magnetic run in fifty ended in another state."}, "notes": ["A learned potential took the relaxation's first steps, and DFT finished it. No distortion of lower symmetry was looked for, except any that an order of spins or orbitals brings, so the crystal may be unstable against one.", "The hull is built from a list of measured and predicted phases of these elements, in the same method. Most of those were relaxed by a learned potential and then loosely by DFT, which in a few left the potential's cell as it was.", "In our tests the cohesive energies of 22 transition metals missed by 0.4 eV per atom on average, and a compound carries its elements' errors in proportion.", "The states at the Fermi level are averaged over about 0.1 eV.", "A label such as Nb1 counts that element's sites, in the structure's order.", "The formation energy is relative to ferromagnetic bcc Fe, bcc Nb and orthorhombic S₈.", "The relaxed crystal is itself among the listed phases, one from the Materials Project.", "Without a U, r²SCAN+rVV10 can turn an insulating sulfide or selenide with moments into a metal, as r²SCAN did GaV₄S₈ in our tests, though most such metals had no gap in HSE06 either.", "r²SCAN+rVV10 can give a metal moments that are too large, or that the real one lacks, and can choose the wrong order."], "caution": "Some of these results are doubtful; see the notes after them.", "values": {"formation_energy_eV_per_atom": -1.205, "energy_above_hull_meV_per_atom": 29, "cohesive_energy_eV_per_atom": 5.56, "band_gap_eV": 0.0, "states_at_fermi_level_per_eV_per_atom": 0.39, "unenhanced_sommerfeld_coefficient_mJ_per_K2_per_mol_of_atoms": 0.92, "density_g_per_cm3": 4.87, "volume_Å3_per_atom": 17.93, "magnetic_order": "antiferromagnetic", "kind_of_order_is_decided_in_this_method": true, "net_moment_μB_per_formula_unit": 0.0, "dimensions_of_bonding": 2, "is_polar": false, "nearest_neighbours_Å": {"Fe–S": 2.4, "Nb–S": 2.44}, "neighbours": {"Fe": "6 S (2 at 2.40 and 4 at 2.44 Å) and 2 Nb at 3.06 Å [FeS₆ octahedron, angles 86 to 94°]", "Nb1": "6 S at 2.44 to 2.51 Å, 1 Fe at 3.06 Å and 6 Nb (2 at 3.26, 2 at 3.34 and 2 at 3.42 Å) [NbS₆ trigonal prism]", "Nb2": "6 S (4 at 2.47, 1 at 2.49 and 1 at 2.50 Å) and 6 Nb (2 at 3.26, 2 at 3.34 and 2 at 3.42 Å) [NbS₆ trigonal prism]", "S1": "1 Fe at 2.40 Å and 3 Nb (2 at 2.47 and 1 at 2.49 Å)", "S2 and S3": "3 Nb at 2.44 to 2.49 Å", "S4": "2 Fe at 2.44 Å and 3 Nb (1 at 2.50 and 2 at 2.51 Å)"}, "shortest_distances_of_other_pairs_Å": {"Fe–Fe": 3.34}, "lowest_mixture_of_other_formulas": [{"formula": "FeNb3S6", "space_group": "P6_322", "share_of_atoms": 0.769, "formation_energy_eV_per_atom": -1.224, "structure_is_from": "the Materials Project"}, {"formula": "NbS2", "space_group": "P6_3/mmc", "share_of_atoms": 0.231, "formation_energy_eV_per_atom": -1.225, "structure_is_from": "the Materials Project"}], "energy_above_that_mixture_meV_per_atom": 20}, "structure": {"cell": {"a": 24.831, "b": 3.342, "c": 5.783, "beta": 103.78}, "sites": [["Fe", "2a", 0, 0, 0], ["Nb", "4i", 0.1268, 0, 0.1324], ["Nb", "4i", 0.3745, 0, 0.3846], ["S", "4i", 0.0597, 0, 0.392], ["S", "4i", 0.1907, 0, 0.5247], ["S", "4i", 0.3107, 0, 0.981], ["S", "4i", 0.4387, 0, 0.1098]], "relaxed_in": "r²SCAN+rVV10", "before_relaxation": {"source": "a calculated one from the Materials Project", "space_group": "C2/m", "cell": {"a": 25.008, "b": 3.352, "c": 5.76, "beta": 103.11}, "sites": [["Fe", "2a", 0, 0, 0], ["Nb", "4i", 0.1197, 0, 0.127], ["Nb", "4i", 0.3834, 0, 0.3906], ["S", "4i", 0.0519, 0, 0.3809], ["S", "4i", 0.1829, 0, 0.5203], ["S", "4i", 0.3177, 0, 0.9867], ["S", "4i", 0.447, 0, 0.1084]]}}, "notes_on_the_results": {"notes": ["Through its 6 S, Fe shares faces with 2 Nb, edges with 2 Fe, and corners with 12 Nb. Through its 6 S, Nb1 shares a face with 1 Fe, edges with 6 Nb, and corners with 2 Fe. Through its 6 S, Nb2 shares edges with 6 Nb, and corners with 4 Fe.", "The strongest bonds, judged by their lengths, form layers, and the shortest contact between those is S–S at 3.46 Å.", "The crystal lies 29 meV per atom above another structure of this formula, one from the Materials Project in space group P6_3/mmc. That structure has a formation energy of −1.234 eV per atom and 17.8 Å³ per atom, and is listed with 26 atoms in its primitive cell. On its own mesh of k-points, that structure's gap is zero in r²SCAN+rVV10 (a full calculation may find another magnetic order, and a gap that differs by about 1 eV). The Materials Project or the COD lists a sample in that space group.", "In its magnetic order, a distortion shifts atoms by up to 0.01 Å, which is averaged out in the structure that is given."]}, "run_times": {"relaxation_and_ground_state": ["The learned potential PET-OMat, first guess at the structure, which DFT may not use (13 atoms): 11 s on 4 vCPUs (AMD EPYC).", "r²SCAN+rVV10 single point (13 atoms, 49 k-points, spin-polarised): 30 s on 4 vCPUs (AMD EPYC).", "r²SCAN+rVV10 single point, 13 runs (light settings): from 8 s (13 atoms, 192 k-points) to 3.6 min (52 atoms, 84 k-points, spin-polarised) on 16 vCPUs (AMD EPYC), summing to 9.3 min.", "r²SCAN+rVV10 relaxation, 7 runs: from 20 s (13 atoms, 192 k-points, 9 steps) to 3.6 min (26 atoms, 108 k-points, spin-polarised, 9 steps) on 16 vCPUs (AMD EPYC), summing to 12 min.", "r²SCAN+rVV10 single point with band energies (26 atoms, 216 k-points, bands at 284 k-points, spin-polarised): 4.8 min on 16 vCPUs (AMD EPYC).", "Together these used 6.9 vCPU-hours."]}}